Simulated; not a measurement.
{"formula": "HfTi5In4", "space_group": "P4/mmm", "property": "magnetic moments under pressure", "method": {"name": "r²SCAN, from cells of slightly less and more volume with the shape and atoms relaxed, at 0 K", "program": "dft", "known_error": "In our tests of r²SCAN on three strongly magnetic metals, the net moment's fall with pressure was within 12% of the measured one in two of them, but three times too small in YFe₂, and in 29 crystals whose d ln m/d ln V was 1 or more, another meta-GGA found no magnetic order in half, and typically differed by a factor of two in the rest."}, "notes": ["The values leave out spin–orbit coupling.", "The remaining notes are on the crystal's structure and ground state.", "r²SCAN can give a metal moments that are too large, or that the real one lacks, and can choose the wrong order."], "caution": "The crystal's structure or ground state is in some doubt; see the notes after the results.", "values": {"log_moment_slope_with_log_volume": 2.27, "hydrostatic_bulk_modulus_GPa": 101}, "structure": {"cell": {"a": 2.997, "c": 21.639}, "sites": [["Hf", "1a", 0, 0, 0], ["Ti", "1d", 0.5, 0.5, 0.5], ["Ti", "2h", 0.5, 0.5, 0.0992], ["Ti", "2h", 0.5, 0.5, 0.3018], ["In", "2g", 0, 0, 0.2018], ["In", "2g", 0, 0, 0.4016]], "relaxed_in": "r²SCAN", "starting_structure": "a calculated one from the Alexandria database"}, "ground_state": {"method": "r²SCAN", "program": "dft", "energy_above_hull_meV_per_atom": 35, "magnetic_order": "antiferromagnetic", "kind_of_order_is_decided_in_this_method": false}, "notes_on_the_results": {"notes": ["With 2% less and more volume (steps of 0.02 in ln V), and the shape and atoms relaxed, in the same magnetic order, the pressure changes by +2.10 and −1.92 GPa, which is a bulk modulus of 101 GPa. Each 1% of volume changes a by 0.32% and c by 0.36%.", "The integral of the spin density's size, which is 0.40 μB per atom, changes by −4.51% when squeezed and by +4.56% when stretched, so d ln m/d ln V is 2.27.", "The remaining notes are on the crystal's structure and ground state.", "The magnetic order is undecided, since the lowest states are too close to rank with confidence."]}, "run_times": {"this_property": ["r²SCAN relaxation in a fixed cell, 5 runs (20 atoms, 288 k-points, spin-polarised): from 60 s (1 step) to 2.0 min (3 steps) on 16 vCPUs (AMD EPYC), summing to 8.0 min."]}}